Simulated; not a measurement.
{"formula": "AgZnPdF6", "space_group": "C2/c", "property": "lattice thermal conductivity", "of": {"temperature_K": 300}, "method": {"name": "the phonons' Boltzmann equation with three-phonon, four-phonon and isotope scattering but none by spins, and wave-like tunnelling between branches, on forces from r²SCAN", "program": "The DFT code, phono3py 4.13 and FourPhonon 1.3, with our own scripts for the force constants", "known_error": "In our test of r²SCAN near 300 K on 7 crystals with such strongly damped phonons, it was typically a factor of 1.4 from the measured value, and mostly too low. None of those was a metal or a magnet, or held hydrogen."}, "notes": ["The crystal is taken as perfectly ordered, and any mixing of its elements on one kind of site, as in a solid solution, would usually lower the conductivity, and greatly if their masses differ widely.", "The conductivity is a mean over directions, for the perfect lattice as it is at 0 K, whether or not that survives to this temperature.", "The force constants were fitted to the forces in 40 randomly displaced supercells, with Born charges found by perturbation theory with PBEsol+U, on the crystal as relaxed in that, with a U of 3.5 eV on Pd.", "The forces are those of the antiferromagnetic state that was calculated, at 0 K. Heat that the spins carry is left out, and so is their scattering of phonons. That scattering would lower the lattice's part, above all where the spins are disordered. In our test at 300 K, MnF₂, MnO and MnTe, and NiO and Fe₂O₃ with a U, came out at 0.7 to 1.4 times their measured conductivities, but Cr₂O₃ at 3.4 times.", "The strongest bonds set the cubic forces' share, which says little of a loosely held atom.", "The carriers' medians are weighted by the heat that each mode carries, and that of the free path needn't be the product of the other two. These medians follow whichever modes still carry the heat, so more scattering can raise them.", "The carriers' speed along a direction is only its part that way, and the figures that name no direction are of the mean.", "Branches are counted from the lowest at each wavevector.", "The phonons' mesh has 350 wavevectors, and a listed mode's share of the heat is that of all its equivalent wavevectors together. The modes nearest Γ also stand for the longer waves that the mesh misses, so their shares, and those of the lowest frequencies, depend on the mesh.", "Tunnelling between branches is in the conductivity, and is left out of the shares of the heat and of the medians.", "An element's sites are numbered in the order in which the structure lists them.", "The heat capacity and the diffusivity too are the vibrations' alone.", "Wavevectors q are in the reciprocal axes of the conventional cell.", "The remaining notes are on the crystal's structure and ground state.", "r²SCAN can choose the wrong magnetic order, or give one to a crystal that really has none."], "caution": "Some of these results are doubtful; see the notes after them.", "structure": {"cell": {"a": 5.498, "b": 9.176, "c": 10.044, "beta": 90.02}, "sites": [["Ag", "4a", 0, 0, 0], ["Zn", "4e", 0, 0.3248, 0.25], ["Pd", "4e", 0, 0.6627, 0.25], ["F", "8f", 0.1415, 0.4999, 0.6459], ["F", "8f", 0.1628, 0.1802, 0.1351], ["F", "8f", 0.1712, 0.1839, 0.646]], "relaxed_in": "r²SCAN", "starting_structure": "a calculated one from the Alexandria database"}, "values": {"conductivity_W_per_m_K": 1.4, "conductivity_by_axis_W_per_m_K": {"a": 1.6, "b": 1.8, "c": 0.89}, "isotopically_pure_conductivity_W_per_m_K": 1.4, "conductivity_in_100_nm_grains_W_per_m_K": 1.3, "conductivity_by_axis_within_one_100_nm_grain_W_per_m_K": {"a": 1.4, "b": 1.6, "c": 0.81}, "frequency_below_which_heat_is_carried_in_100_nm_grains_cm-1": {"50%": 47, "90%": 124}, "percent_of_heat_by_the_lowest_three_branches_in_100_nm_grains": 54, "lattice_thermal_diffusivity_mm2_per_s": 0.54, "isochoric_heat_capacity_MJ_per_m3_K": 2.59, "heat_carriers": {"median_free_path_nm": 6.5, "median_speed_km_per_s": 1.5, "median_lifetime_ps": 3.7, "percent_of_heat_capacity_that_carries_half_the_heat": 1.7}, "heat_carriers_along_the_best_direction": {"median_speed_km_per_s": 1.3, "median_lifetime_ps": 3.7, "percent_of_heat_capacity_that_carries_half_the_heat": 0.81}, "heat_carriers_along_the_worst_direction": {"median_speed_km_per_s": 1.0, "median_lifetime_ps": 4.3, "percent_of_heat_capacity_that_carries_half_the_heat": 0.77}, "frequency_below_which_heat_is_carried_cm-1": {"50%": 44, "90%": 116}, "percent_of_heat_by_frequency_cm-1": {"0 to 20": 14, "20 to 40": 31, "40 to 60": 25, "60 to 80": 13, "80 to 100": 5, "100 to 120": 4, "120 to 140": 1, "140 to 160": 1, "160 to 180": 2, "over 180": 5}, "percent_of_heat_by_branch": {"1": 18, "2": 20, "3": 20, "4": 8, "5": 8, "6": 6, "7 to 54": 19}, "modes_that_carry_the_most_heat": [{"branch": 3, "at": "q = (0, 1/5, 0)", "equivalent_wavevectors": 2, "frequency_cm-1": 33, "speed_km_per_s": 4.4, "lifetime_ps": 13, "percent_of_heat": 4.0}, {"branch": 3, "at": "q = (1/7, 0, 0)", "equivalent_wavevectors": 2, "frequency_cm-1": 35, "speed_km_per_s": 3.8, "lifetime_ps": 8.2, "percent_of_heat": 2.3}, {"branch": 3, "at": "q = (0, 0, 1/5)", "equivalent_wavevectors": 2, "frequency_cm-1": 19, "speed_km_per_s": 2.8, "lifetime_ps": 16, "percent_of_heat": 1.8}, {"branch": 2, "at": "q = (1/7, 0, 0)", "equivalent_wavevectors": 2, "frequency_cm-1": 14, "speed_km_per_s": 1.7, "lifetime_ps": 28, "percent_of_heat": 1.7}, {"branch": 3, "at": "q = (1/7, 1/5, 0)", "equivalent_wavevectors": 4, "frequency_cm-1": 46, "speed_km_per_s": 3.3, "lifetime_ps": 4.6, "percent_of_heat": 1.5}, {"branch": 1, "at": "q = (0, 1/5, 0)", "equivalent_wavevectors": 2, "frequency_cm-1": 11, "speed_km_per_s": 1.5, "lifetime_ps": 45, "percent_of_heat": 1.5}, {"branch": 2, "at": "q = (1/7, 1/5, 1/5)", "equivalent_wavevectors": 4, "frequency_cm-1": 23, "speed_km_per_s": 1.9, "lifetime_ps": 15, "percent_of_heat": 1.5}, {"branch": 3, "at": "q = (0, 1/5, 1/5)", "equivalent_wavevectors": 4, "frequency_cm-1": 38, "speed_km_per_s": 3.2, "lifetime_ps": 5.0, "percent_of_heat": 1.4}], "heat_capacity_weighted_anharmonic_linewidth_percent_of_frequency": 5.6, "cubic_forces_at_classical_thermal_displacements_percent_of_harmonic": 23, "four_phonon_percent_of_heat_carrying_phonons_scattering": 14, "tunnelling_percent_of_conductivity": 26}, "ground_state": {"method": "r²SCAN", "program": "dft", "energy_above_hull_meV_per_atom": 53, "magnetic_order": "antiferromagnetic", "kind_of_order_is_decided_in_this_method": false}, "notes_on_the_results": {"notes": ["The conductivity would be 12% higher without four-phonon scattering, and unchanged in the relaxation-time approximation.", "Our own correction for the longest sound waves, which phono3py's mesh samples poorly, gives 9% of the conductivity.", "The grains' walls are taken to scatter every phonon. The conductivity in grains includes 0.36 W/(m K) of tunnelling, which was calculated again with the walls' scattering added to the modes' widths. The values by axis within one grain include tunnelling.", "Tunnelling isn't calculated again for the mean values without four-phonon scattering and with one isotope of each element, but is held at 0.36 W/(m K).", "By the fitted force constants, the lowest optical mode at Γ is 45 cm⁻¹, moving the atoms mostly along a, with 40% of its kinetic energy on F (14% on F1 and 14% on F3), 37% on Pd and 23% on Zn; and the lowest mode of the waves that double the cell, at q = (0, 0, 1/2), is 28 cm⁻¹, moving the atoms mostly along a, with 32% of its kinetic energy on F (11% on F2 and 11% on F1), 29% on Pd, 21% on Ag and 18% on Zn. Under 40 cm⁻¹ the fit can be off by tens of cm⁻¹, and can hide a weak instability. A mode can be low because its atoms are heavy, so these shares needn't show which atom is held most loosely.", "At 300 K its phonons are strongly damped. Heat then also shifts their frequencies, which is left out, and can change the value by a third or more.", "A separate calculation of its harmonic spectrum, by frozen waves, found no imaginary mode at its own wavevectors.", "The remaining notes are on the crystal's structure and ground state.", "The crystal's relaxation began in space group P-31c with 18 atoms in the primitive cell, and didn't keep that symmetry.", "The magnetic order is undecided, since the states that were compared may fill their orbitals differently.", "Against the structure on which the magnetic orders were first compared, the lowest one's relaxation strains the crystal by up to 2.4% and shifts atoms by up to 0.12 Å.", "Without a U, the gap in r²SCAN of a compound with moments on an open d shell can be several times too narrow."]}, "run_times": {"this_property": ["Drawing of randomly displaced supercells: 3 s on 4 vCPUs (AMD EPYC).", "r²SCAN single point, 42 runs (spin-polarised): from 2.2 min (108 atoms, 18 k-points) to 8.5 min (180 atoms, 12 k-points) on 16 vCPUs (AMD EPYC), summing to 3.5 h.", "r²SCAN single point, 2 runs (180 atoms, 32 k-points, spin-polarised): 6.3 to 12 min each on 32 vCPUs.", "PBEsol+U single point, 4 runs (36 atoms, spin-polarised): from 10 s (24 k-points) to 31 s (96 k-points) on 16 vCPUs (AMD EPYC), summing to 78 s.", "PBEsol+U search for the lowest filling of the orbitals (36 atoms, 6 k-points, spin-polarised, light settings): 1.7 min on 4 vCPUs (AMD EPYC).", "PBEsol+U relaxation (36 atoms, 54 k-points, spin-polarised, 8 steps): 46 s on 16 vCPUs (AMD EPYC).", "PBEsol+U single point with band energies, 2 runs (36 atoms, 90 k-points, spin-polarised): 45 s (bands at 30 k-points) and 67 s (bands at 94 k-points) on 16 vCPUs (AMD EPYC).", "PBEsol+U DFPT permittivity and Born charges with their ground state (36 atoms, 90 k-points, further k-points of its own for the field's response, spin-polarised): 3.0 min on 16 vCPUs (AMD EPYC).", "phono3py and FourPhonon, phonon Boltzmann transport with three-phonon scattering and randomly sampled four-phonon processes, after a fit of force constants to given forces (18 atoms, 350 three-phonon q-points): 4.5 min on 16 vCPUs (AMD EPYC).", "Together these used 70 vCPU-hours."]}}